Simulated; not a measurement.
{"material": "amorphous SiO₂/largely crystalline HfO₂ with an oxide layer of 50% La and 50% Lu", "family": "dipole layers between amorphous silica and largely crystalline hafnia", "design": {"dopant": "La", "codopant": "Lu", "share": 50}, "added_cations_1e14_per_cm2": {"La": 3.63, "Lu": 3.63}, "method": "Learned potentials made this structure. NEP89 quenched the two films, and PET-MAD relaxed them, and then, with every mass set to 25 u, melted the middle of the stack at 5000 K, held it at 3200 K for 4.5 ps, cooled it to 1400 K in 9 ps and then to 100 K, and relaxed it. r²SCAN at 500 eV (PAW, Γ point, dipole correction) then relaxed it for up to 12 steps, towards 0.12 eV/Å. Atoms tagged 0 stayed where the potentials put them, and those tagged 2 moved as one body. The undoped stacks' and crystalline oxides' values were calculated beforehand in the DFT code, with the same PAW files. A threshold shift is the vacuum step of a blank, which is the same stack with a layer of HfO₂, less this stack's.", "check_against_measurements": "This method missed its check: for six elements, differences between mean shifts were 0.32 V off, where 0.25 was allowed and predicting no change gives 0.44. That supports a large change's direction, and not its size. The other quantities are unchecked. No measured shift was compared for Lu.", "limits": "There is no silicon channel, gate metal or fixed charge, and the layer was put at the interface by hand. The potentials have no explicit long-range electrostatics. PET-MAD's energies favour large dipoles more than r²SCAN's do, so it probably exaggerates differences between layers. The slab's free faces can set its gap. The melt's height is fixed by an assumed volume for each oxide, which the added thickness mostly repeats.", "note": "This is one small glass. Its step scatters from glass to glass by 0.6 to 1.2 V, depending on the layer, so only the mean of many is a prediction. A state's shares are as the DFT code divides it among the atoms, and another division would give other shares.", "zero_of_the_shifts": "The blank only adds HfO₂ to HfO₂, which should shift nothing, yet its vacuum step lies 0.26 ± 0.05 V from that of the stack with no layer, for an unknown cause. So the zero of these shifts is unsure by about that much, and those from the blank were mostly more negative than the measured ones.", "threshold_shift_of_all_cells_V": {"mean": -0.413, "standard_error": 0.068, "cells": 128, "mean_from_the_stack_with_no_layer": -0.148}, "r2SCAN": {"vacuum_step_hafnia_less_silica_eV": -1.912, "slab_gap_eV": 3.787, "highest_filled_state_shares": {"O": 0.93, "Si": 0.03, "Hf": 0.0, "Lu": 0.04, "La": 0.0}, "lowest_empty_state_shares": {"O": 0.45, "Si": 0.0, "Hf": 0.55, "Lu": 0.01, "La": 0.0}, "threshold_shift_V": 0.822, "largest_force_left_eV_per_angstrom": 0.084, "dopants": {"La": {"effective_coordination_number": 5.96, "oxygen_bond_angstrom": 2.466, "share_of_its_oxygens_on_Si": 0.46, "share_of_its_oxygens_on_Hf": 0.67}, "Lu": {"effective_coordination_number": 5.04, "oxygen_bond_angstrom": 2.213, "share_of_its_oxygens_on_Si": 0.61, "share_of_its_oxygens_on_Hf": 0.39}}, "Si_O_Si_bridges": 41, "oxygens_on_one_Si": 14, "O_O_bonds": 0}, "structure_from_the_learned_potentials": {"cell_angstrom": [10.5, 10.5, 29.0], "elements": "O O O Si O O Si Si O O O O O O Si O O Si Si O O O Si O O Si Si Si Si O O O Si Si O O O O O O O O O Si O Si O O O O O O Si Si Si O Si O Si O Si O O Si O Si Si O O O O O O O Hf Hf O O O Hf O O O Hf O Hf Hf O O O O Hf O Hf O O Hf O Hf O Hf O O Hf O Hf O O O O O O Hf O O O O Hf Hf Hf O O O O O Hf O Hf O O O Hf Hf Hf O O Hf O Hf O O O O O O O O O O Lu O La Lu O O O La O O O Lu Lu La La", "tags": "01010100010011000111100111110000001010000111001100110011100000001111001121211112211112222111111121111222212212222111221122211112121121122122112111111111111111111111", "positions_angstrom": [[1.491, 1.993, 8.663], [2.263, 6.167, 12.44], [9.067, 2.102, 5.157], [5.691, 2.373, 13.841], [9.126, 8.83, 7.315], [9.457, 4.274, 14.206], [10.117, 4.784, 8.039], [3.852, 3.66, 6.326], [1.049, 8.034, 7.381], [5.217, 8.643, 9.787], [8.272, 7.332, 5.314], [5.706, 0.946, 7.884], [6.82, 1.952, 9.858], [0.244, 10.167, 8.904], [5.2, 6.271, 6.941], [8.322, 10.027, 5.119], [3.523, 3.583, 7.886], [0.342, 1.167, 9.472], [9.809, 3.075, 13.134], [0.87, 3.377, 12.704], [7.552, 7.691, 10.624], [2.605, 4.09, 5.414], [10.39, 8.672, 8.317], [0.811, 1.186, 11.059], [2.824, 7.629, 10.121], [5.544, 2.606, 10.696], [6.61, 9.07, 10.479], [9.075, 3.482, 10.131], [1.323, 4.971, 5.788], [8.034, 4.657, 5.511], [4.728, 7.453, 5.935], [4.507, 6.543, 8.388], [7.152, 0.854, 8.635], [3.943, 8.838, 6.231], [4.386, 7.525, 12.299], [4.949, 4.838, 6.236], [2.374, 3.316, 10.655], [9.481, 3.463, 7.335], [6.614, 1.457, 5.438], [8.233, 0.871, 7.416], [0.058, 4.29, 5.049], [7.436, 9.966, 9.408], [8.884, 6.784, 15.291], [3.99, 7.927, 9.044], [1.112, 4.947, 7.416], [1.286, 8.006, 5.769], [9.43, 1.968, 9.578], [4.239, 2.024, 9.844], [4.82, 10.1, 5.804], [6.773, 6.34, 7.202], [10.331, 4.428, 9.6], [10.04, 7.719, 9.571], [9.26, 3.594, 5.718], [5.319, 1.043, 6.294], [2.911, 2.756, 9.182], [2.558, 1.278, 12.766], [1.797, 2.341, 11.835], [9.29, 6.03, 7.399], [9.034, 8.709, 5.69], [0.013, 8.662, 5.041], [8.076, 6.075, 6.318], [2.578, 8.879, 5.38], [1.52, 6.485, 5.291], [8.101, 0.973, 5.793], [5.504, 4.197, 11.046], [2.839, 7.528, 11.765], [9.214, 7.814, 10.973], [9.613, 9.137, 11.751], [3.565, 8.89, 7.81], [4.25, 2.17, 5.898], [7.096, 2.961, 14.408], [5.535, 1.953, 12.233], [6.931, 5.36, 23.253], [2.418, 2.918, 16.761], [4.219, 5.597, 23.353], [4.018, 5.231, 19.602], [0.137, 2.106, 18.269], [0.631, 8.247, 17.284], [8.924, 3.428, 11.777], [4.336, 1.694, 23.392], [8.243, 0.245, 23.395], [7.835, 9.843, 15.729], [5.026, 3.737, 18.255], [9.583, 0.838, 19.482], [4.564, 3.511, 14.233], [7.0, 7.287, 22.566], [1.437, 3.553, 21.784], [5.297, 7.31, 23.786], [0.017, 3.477, 23.372], [3.218, 8.363, 18.137], [2.426, 3.755, 19.911], [1.348, 3.642, 18.198], [8.212, 6.622, 18.503], [9.592, 8.781, 16.073], [8.376, 1.265, 21.053], [4.635, 8.744, 15.353], [9.593, 9.067, 23.188], [2.687, 6.533, 20.312], [6.056, 1.901, 18.746], [0.126, 8.696, 14.41], [6.966, 5.176, 18.208], [8.06, 8.045, 23.959], [8.346, 6.17, 21.422], [9.209, 5.097, 22.946], [5.726, 1.944, 21.959], [4.619, 9.463, 19.417], [2.75, 2.104, 22.311], [4.929, 5.384, 21.538], [9.074, 9.504, 18.844], [2.365, 5.01, 22.79], [3.014, 10.486, 23.552], [8.518, 9.001, 21.478], [6.421, 3.866, 21.804], [6.085, 5.828, 16.401], [3.435, 9.582, 21.165], [1.085, 10.476, 19.792], [10.292, 6.757, 23.432], [4.208, 8.924, 23.022], [7.691, 5.175, 15.041], [4.549, 7.268, 16.816], [4.666, 3.644, 23.867], [5.527, 0.005, 23.512], [8.054, 3.284, 22.851], [0.53, 5.366, 17.909], [0.355, 7.363, 20.073], [8.994, 7.788, 19.841], [5.734, 8.879, 17.72], [9.42, 1.789, 22.729], [3.15, 5.666, 17.774], [0.241, 0.339, 23.34], [8.034, 1.674, 18.436], [5.95, 10.097, 16.097], [6.863, 0.104, 21.887], [1.562, 6.971, 18.499], [6.847, 3.814, 19.897], [2.912, 7.337, 23.248], [1.722, 0.208, 21.819], [4.054, 0.62, 18.589], [1.329, 6.814, 22.041], [5.834, 8.758, 21.619], [0.326, 1.873, 21.207], [0.15, 5.082, 21.425], [0.871, 8.783, 22.155], [5.404, 6.449, 18.863], [7.855, 4.388, 9.672], [6.07, 1.454, 16.862], [6.318, 9.737, 11.873], [6.578, 5.622, 13.408], [5.372, 0.881, 14.486], [7.203, 5.509, 11.301], [9.324, 6.444, 11.849], [8.632, 1.833, 16.093], [4.078, 4.094, 16.283], [3.728, 6.04, 15.274], [2.125, 8.874, 12.349], [7.969, 4.124, 16.811], [0.231, 6.415, 13.699], [10.324, 0.154, 16.368], [6.173, 0.219, 19.931], [9.756, 1.57, 13.698], [4.374, 5.572, 13.313], [0.451, 10.226, 12.89], [4.343, 10.012, 12.867], [1.783, 0.057, 17.616]]}, "structure_after_r2SCAN": {"cell_angstrom": [10.5, 10.5, 29.0], "elements": "O O O Si O O Si Si O O O O O O Si O O Si Si O O O Si O O Si Si Si Si O O O Si Si O O O O O O O O O Si O Si O O O O O O Si Si Si O Si O Si O Si O O Si O Si Si O O O O O O O Hf Hf O O O Hf O O O Hf O Hf Hf O O O O Hf O Hf O O Hf O Hf O Hf O O Hf O Hf O O O O O O Hf O O O O Hf Hf Hf O O O O O Hf O Hf O O O Hf Hf Hf O O Hf O Hf O O O O O O O O O O Lu O La Lu O O O La O O O Lu Lu La La", "tags": "01010100010011000111100111110000001010000111001100110011100000001111001121211112211112222111111121111222212212222111221122211112121121122122112111111111111111111111", "positions_angstrom": [[1.491, 1.993, 8.663], [2.161, 6.018, 12.221], [9.067, 2.102, 5.157], [5.647, 2.187, 13.656], [9.126, 8.83, 7.315], [9.413, 4.061, 14.15], [10.117, 4.784, 8.039], [3.852, 3.66, 6.326], [1.049, 8.034, 7.381], [5.143, 8.674, 9.83], [8.272, 7.332, 5.314], [5.706, 0.946, 7.884], [6.844, 1.983, 9.807], [0.265, 10.158, 8.873], [5.2, 6.271, 6.941], [8.322, 10.027, 5.119], [3.523, 3.583, 7.886], [0.347, 1.145, 9.453], [9.775, 2.942, 13.011], [0.852, 3.268, 12.669], [7.527, 7.645, 10.493], [2.605, 4.09, 5.414], [10.39, 8.672, 8.317], [0.819, 1.116, 11.028], [2.726, 7.6, 10.007], [5.516, 2.552, 10.602], [6.599, 9.03, 10.456], [9.058, 3.451, 10.063], [1.323, 4.971, 5.788], [8.034, 4.657, 5.511], [4.728, 7.453, 5.935], [4.507, 6.543, 8.388], [7.152, 0.854, 8.635], [3.943, 8.838, 6.231], [4.308, 7.345, 12.118], [4.949, 4.838, 6.236], [2.413, 3.246, 10.676], [9.481, 3.463, 7.335], [6.614, 1.457, 5.438], [8.233, 0.871, 7.416], [0.058, 4.29, 5.049], [7.395, 9.961, 9.399], [8.773, 6.579, 15.139], [3.964, 7.922, 9.03], [1.112, 4.947, 7.416], [1.286, 8.006, 5.769], [9.435, 1.937, 9.542], [4.231, 1.957, 9.754], [4.82, 10.1, 5.804], [6.773, 6.34, 7.202], [10.326, 4.409, 9.596], [10.05, 7.685, 9.544], [9.26, 3.594, 5.718], [5.319, 1.043, 6.294], [2.907, 2.734, 9.164], [2.569, 1.176, 12.746], [1.808, 2.23, 11.82], [9.29, 6.03, 7.399], [9.034, 8.709, 5.69], [0.013, 8.662, 5.041], [8.076, 6.075, 6.318], [2.578, 8.879, 5.38], [1.52, 6.485, 5.291], [8.101, 0.973, 5.793], [5.436, 4.136, 10.988], [2.745, 7.409, 11.636], [9.173, 7.787, 10.909], [9.503, 9.159, 11.619], [3.565, 8.89, 7.81], [4.25, 2.17, 5.898], [7.042, 2.788, 14.202], [5.515, 1.799, 12.063], [6.913, 5.074, 22.895], [2.439, 2.675, 16.455], [4.201, 5.311, 22.995], [3.958, 4.988, 19.276], [0.114, 1.81, 17.865], [0.614, 7.99, 16.934], [8.898, 3.394, 11.699], [4.318, 1.408, 23.034], [8.225, -0.041, 23.037], [7.758, 9.654, 15.506], [4.985, 3.502, 18.036], [9.609, 0.564, 19.145], [4.509, 3.317, 13.994], [6.982, 7.001, 22.209], [1.419, 3.267, 21.426], [5.279, 7.024, 23.428], [-0.001, 3.191, 23.014], [3.181, 8.102, 17.808], [2.358, 3.498, 19.554], [1.304, 3.367, 17.834], [8.178, 6.412, 18.131], [9.481, 8.534, 15.831], [8.372, 0.954, 20.707], [4.523, 8.618, 15.1], [9.575, 8.781, 22.83], [2.623, 6.286, 19.98], [6.098, 1.673, 18.46], [-0.012, 8.358, 14.144], [6.915, 4.955, 17.975], [8.041, 7.759, 23.602], [8.328, 5.884, 21.064], [9.191, 4.81, 22.589], [5.708, 1.657, 21.602], [4.611, 9.163, 19.056], [2.732, 1.817, 21.953], [4.911, 5.098, 21.18], [9.101, 9.243, 18.415], [2.347, 4.723, 22.432], [2.996, 10.2, 23.194], [8.5, 8.714, 21.12], [6.403, 3.579, 21.447], [5.991, 5.557, 16.172], [3.425, 9.317, 20.809], [1.096, 10.204, 19.42], [10.274, 6.47, 23.075], [4.19, 8.637, 22.664], [7.607, 4.979, 14.857], [4.49, 7.057, 16.463], [4.648, 3.358, 23.509], [5.509, -0.282, 23.155], [8.036, 2.998, 22.493], [0.527, 5.106, 17.51], [0.293, 7.081, 19.708], [8.96, 7.549, 19.468], [5.748, 8.565, 17.407], [9.402, 1.502, 22.372], [3.142, 5.451, 17.441], [0.223, 0.053, 22.982], [8.055, 1.398, 18.155], [5.882, 9.924, 15.887], [6.845, -0.182, 21.529], [1.518, 6.717, 18.148], [6.913, 3.516, 19.575], [2.894, 7.051, 22.89], [1.704, -0.079, 21.461], [4.079, 0.277, 18.117], [1.311, 6.528, 21.683], [5.816, 8.472, 21.261], [0.306, 1.59, 20.842], [0.123, 4.789, 21.064], [0.853, 8.497, 21.798], [5.368, 6.227, 18.647], [7.848, 4.364, 9.582], [6.109, 1.301, 16.578], [6.375, 9.605, 11.898], [6.506, 5.486, 13.242], [5.292, 0.714, 14.303], [7.18, 5.504, 11.186], [9.267, 6.42, 11.785], [8.609, 1.621, 15.822], [4.084, 3.906, 16.024], [3.693, 5.835, 14.951], [2.064, 8.748, 12.266], [7.889, 3.882, 16.607], [0.246, 6.132, 13.608], [10.367, -0.116, 15.867], [6.133, -0.042, 19.586], [9.684, 1.422, 13.499], [4.32, 5.318, 12.967], [0.358, 10.068, 12.868], [4.294, 9.84, 12.689], [1.783, -0.224, 17.201]]}, "run_times": ["melt and quench of 2 cells with the learned potential PET-MAD, 64 runs (164 atoms): 2,017 to 5,329 s each on 4 vCPUs (AMD EPYC, Intel Xeon).", "r²SCAN relaxation, 128 runs (164 atoms): 129 to 757 s each on 16 vCPUs (AMD EPYC, Intel Xeon).", "HSE06 single point, 4 runs (164 atoms): 446 to 732 s each on 16 vCPUs (AMD EPYC, Intel Xeon)."]}